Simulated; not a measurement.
{"title": "A matched pair for the selective deposition of HfO₂: HfCp(OMe)₃, with no inhibitor, on Cu(111) and on HfO₂", "precursor": "HfCp(OMe)₃ [(cyclopentadienyl)trimethoxohafnium]", "series": ["Selective deposition: each precursor, with no inhibitor, on two surfaces. The first is bare Cu(111), and the second is amorphous HfO₂ with 6.7 OH per nm²", "Selective deposition: HfCp(OMe)₃ [(cyclopentadienyl)trimethoxohafnium], with no inhibitor, on two surfaces. The first is bare Cu(111), and the second is each member in turn"], "method": "Plane-wave PAW DFT, on periodic slabs. Learned potentials quenched any glass and proposed the poses and paths, and r²SCAN+rVV10 refined the lowest, so it gives the structures, bond lengths and charges. The other functionals' energies are single points on those structures, with hybrids only where the slab has a gap. A lower pose or path may exist, and only a few sorts of first reaction were searched.", "known_errors": "Such calculations failed our test of whether they predict a measured selectivity. A kinetic rule, which we fixed beforehand, turned their energies into a call of growth on one surface, on the other, or with no selectivity. It was right for 22 of 50 published cases (44%), where always saying “no selectivity” is right for 25. Of the 25 selective cases it got 6 and had 3 backwards, and it called 9 of the other 25 selective. Where all the functionals agreed it was right for 19 of 38. On 24 further cases it got 11, as does that same guess. This tests the slabs, the energies and that rule together, and says nothing of any one energy's accuracy. The simpler comparisons of rates that are given here weren't tested themselves, and neither they nor the methods' agreement should be read as a forecast of whether or where a film grows. Each surface is one small, ideal patch, which is taken to stay as it is. A rate is that of the most reactive site that was found, however scarce, so a face with few such sites can seem as reactive as one with many. Steps, grain boundaries, dirt, later reactions, the precursor's decomposition in the gas and the growth of nuclei are left out, so a ratio of first steps' rates isn't a film's selectivity. This method's transition states missed our check against measurements: r²SCAN+rVV10 put 18 of 19, mostly of small molecules on silicon and metals, lower against the gas than experiments do, and was off by 0.38 eV on average (76% of their mean size, or 3.7 decades in a rate at 250 °C), and rev-vdW-DF2 by 0.30 eV (59%). A second check judged r²SCAN+rVV10's mean errors by pass marks that we fixed beforehand. Its measurements are mostly of small molecules, and its desorptions mostly of weakly bound ones, near 200 K. The 55 free-energy barriers to desorption from metals were 22% off, mostly too high, which passes, but is no better than guessing one value for all (rev-vdW-DF2 was 30% off, mostly too low, and misses). Without Au and Ag r²SCAN+rVV10's error is 32%, which would miss. The 31 on bare oxides and graphite were 18% off, which passes (rev-vdW-DF2 was 29% off, and misses). The 20 prefactors of desorption were 1.5 decades off, mostly too high, which only just passes, but is no better than guessing one value for all. The 16 free-energy barriers to a first reaction on metals were 26% off, mostly too low, which misses (rev-vdW-DF2 was 26% off, mostly too low, and misses). The 14 free-energy barriers to a layer's decomposition on metals were 51% off, mostly too high, which misses, and is no better than guessing one value for all (rev-vdW-DF2 was 50% off, and misses). The worst was four times too high, in a perfect layer that left its fragments no free site, and 3 more layers gave no value. The 10 chances that a precursor reacts at a collision were 4.2 decades off, too high in 8, which misses, and is no better than guessing one value for all (rev-vdW-DF2 was 4.0 decades off, too high in 8, and misses). About half of those references are our estimates from the dose that saturates a face, whereas the calculation is for its best site. The 12 chances that H₂ or CH₄ reacts at a collision with a metal were 1.6 decades off, too high in 12, which passes (rev-vdW-DF2 was 1.0 decades off, too high in 10, and passes). The 43 full layers' densities were 27% off, which misses. On metals the outcome was right for 42 of 43 molecules that react on heating, and 18 of 27 that leave whole, which misses. Another 5 of its slowest cases hadn't ended. No rate was checked for a precursor of Mo, Ru or Hf, on a native oxide, or for any precursor on a layer.", "definitions": "Energies are electronic ones, in eV, with no zero-point term. A binding energy, a top and a reaction energy count from the surface and the molecule apart, and are negative where they lie lower. A reaction's top is its highest saddle, or what stands in for one, and its products may lie higher still. Its barrier is that top above the whole molecule's bound state, as it's given. No barrier was searched between that state and the gas or a path's start, so the desorption barrier is taken as the binding's size. A reaction's values are those of the site where its path was followed, and its product may lie lower at another. A table of the fastest reaction's rates takes each method's own fastest at each temperature. A star marks what is bound to the surface, and ·H a molecule or ligand that has taken up a hydrogen.", "rates": {"about": "Rates are by transition-state theory, from each named method's energies on r²SCAN+rVV10's structures, with a value for each temperature. The spread is the range of the methods' logarithms. rev-vdW-DF2 and optB88-vdW are close kin, so their agreement shows little. Gases are ideal, with their translation, rigid rotation, symmetry number and spin. Calculated vibrations are r²SCAN+rVV10's harmonic ones, of the whole molecule and of the surface's light atoms that it engages. A small imaginary one counts as real, and any under 50 cm⁻¹ is raised to that. Estimated vibrations come from a rule of ours, which turns a gas's rigid motions into soft vibrations and is fitted to calculated ones, so their prefactors are only typical ones. On 919 calculated states, most of them outside that fit, it misses the free energy's thermal part by 12% on average (about 13-fold in a rate at 280 °C), and by far more with bulky ligands, so it's shifted to match a like calculated state where there is one. Every site is taken to cover 0.2 nm², to match the calculated one, to ignore its neighbours and to trap each molecule that strikes it while it's empty. Desorption follows from that by detailed balance. “At once” marks a constant over kT/h, about 10¹³ s⁻¹, where this theory fails and no spread is given. A reaction's rate is how fast an unreacted site is converted for good, if that were its only reaction. A product can fall back until its by-product leaves, or until a further step uses it up, which is assumed to take a second. Only the time that a site spends unreacted is counted, so a rate can exceed that step's. An H atom that splits off an arriving molecule on a metal is assumed not to return. The rate includes the wait for a molecule, so it can't exceed the collisions, and methods that all reach that limit may still differ on the barrier. Tunnelling, other conformers and a weakly bound molecule's free gliding are left out, so the spread isn't the whole error. These are single steps on an ideal face, and not rates of growth.", "celsius": [150, 250, 350], "pressures_Pa": {"precursor": 10}}, "surfaces": {"Cu(111)": {"is": "bare Cu(111)", "work_function_eV": {"r²SCAN+rVV10": 4.93}}, "HfO₂": {"is": "amorphous HfO₂ with 6.7 OH per nm²", "note": "This is one patch of 1.2 nm² of one glass, whose sites differ from each other and from other patches'.", "slab's_band_edges_from_the_vacuum_eV": {"r²SCAN+rVV10": {"highest_filled": -5.69, "lowest_empty": -1.4}, "HSE06-D3(BJ)": {"highest_filled": -6.39, "lowest_empty": -1.07}}}}, "precursor_on_the_clean_surfaces": {"Cu(111)": {"cell": "0.88 nm², 64 atoms before the gas, 4×4 k-points and 540 eV", "whole_molecule": {"held_by": "2 bonds between its Hf and the face's Cu and 2 bonds between its O and the face's Cu", "shortest_distances_Å": {"its Hf to the face's Cu": 2.89, "its O to the face's Cu": 2.01}, "its_most_stretched_bond": "Hf–O, by 8%", "bader_charge_of_the_bound_molecule_e": -0.11, "binding_energy_eV": {"r²SCAN+rVV10": -1.34, "rev-vdW-DF2": -0.82, "optB88-vdW": -1.05, "spread": "0.52 eV (39%)"}, "vibrations": "calculated", "desorption": {"log10_prefactor_per_second_at_250_C": 20.2, "log10_rate_constant_per_second": {"r²SCAN+rVV10": [5.1, 8.0, 10.0], "rev-vdW-DF2": [11.3, 13.0, "at once"], "optB88-vdW": [8.6, 10.8, 12.3], "spread": [6.2, 5.0, null]}}}, "fastest_reaction_by_r²SCAN+rVV10_at_250_C": {"equation": "HfCp(OMe)₃ → Hf(OMe)₃* + C₅H₅*", "doubts": ["Some of these results are doubtful; see the notes after them."], "sort": "scission of its Hf–C₅H₅ bond", "lengths_at_its_top_Å": {"Hf–C, parting": 3.68}, "bader_charge_of_the_gas's_atoms_at_its_end_e": 0.06, "barrier_eV": {"r²SCAN+rVV10": 0.76, "rev-vdW-DF2": 0.79, "optB88-vdW": 0.84, "spread": "0.08 eV (11%)"}, "top_eV": {"r²SCAN+rVV10": -0.57, "rev-vdW-DF2": -0.03, "optB88-vdW": -0.21, "spread": "0.54 eV (95%)"}, "reaction_energy_eV": {"r²SCAN+rVV10": -1.65, "rev-vdW-DF2": -1.14, "optB88-vdW": -1.29, "spread": "0.51 eV (31%)"}, "vibrations": "calculated", "log10_prefactor_per_second_at_250_C": 12.6, "notes_on_the_results": {"doubts": ["On its path the molecule comes near its periodic image, so the values include that contact."]}}, "log10_rate_of_the_fastest_reaction_per_site_per_second": {"r²SCAN+rVV10": [3.0, 1.6, -0.4], "rev-vdW-DF2": [-3.5, -3.6, -4.5], "optB88-vdW": [-1.3, -1.9, -3.3], "spread": [6.5, 5.2, 4.1]}, "other_reactions": [{"equation": "HfCp(OMe)₃ → Hf(C₅H₅)(OMe)₂* + OMe*", "doubts": ["Some of these results are doubtful; see the notes after them."], "r²SCAN+rVV10": {"top_eV": -0.75, "reaction_energy_eV": -1.08}, "notes_on_the_results": {"doubts": ["At 250 °C its product mostly falls back.", "On its path the molecule comes near its periodic image, so the values include that contact.", "Its reaction energy is that of a lower form of the product, to which no way was calculated."]}}, {"equation": "HfCp(OMe)₃ → C₈H₁₃HfO₃* + H*, by C–H scission", "doubts": ["Some of these results are doubtful; see the notes after them."], "r²SCAN+rVV10": {"top_eV": -0.17, "reaction_energy_eV": -1.22}, "notes_on_the_results": {"doubts": ["On its path the molecule comes near its periodic image, so the values include that contact.", "Its reaction energy is that of a lower form of the product, to which no way was calculated."]}}]}, "HfO₂": {"cell": "1.19 nm², 105 atoms before the gas, 1×1 k-points and 540 eV", "whole_molecule": {"held_by": "2 bonds between its O and the face's Hf, 2 bonds between its Hf and the face's O and 2 hydrogen bonds between its O and the face's H", "shortest_distances_Å": {"its O to the face's Hf": 2.15, "its Hf to the face's O": 2.15, "its O to the face's H": 1.72}, "its_most_stretched_bond": "Hf–O, by 13%", "bader_charge_of_the_bound_molecule_e": 0.02, "binding_energy_eV": {"r²SCAN+rVV10": -2.9, "rev-vdW-DF2": -2.28, "optB88-vdW": -2.66, "HSE06-D3(BJ)": -2.79, "ωB97M-V": -3.03, "spread": "0.75 eV (26%)"}, "vibrations": "calculated", "desorption": {"log10_prefactor_per_second_at_250_C": 24.8, "log10_rate_constant_per_second": {"r²SCAN+rVV10": [-8.3, -2.0, 2.3], "rev-vdW-DF2": [-0.9, 4.0, 7.3], "optB88-vdW": [-5.4, 0.3, 4.3], "HSE06-D3(BJ)": [-6.9, -0.8, 3.3], "ωB97M-V": [-9.8, -3.2, 1.3], "spread": [8.9, 7.2, 6.0]}}}, "fastest_reaction_by_r²SCAN+rVV10_at_250_C": {"equation": "O–H* + HfCp(OMe)₃ → O–Hf(C₅H₅)(OMe)₂* + MeOH", "sort": "exchange of its OMe with the face's O–H", "lengths_at_its_top_Å": {"O–H, parting": 1.33, "H–O, forming": 1.14, "Hf–O, forming": 2.13}, "barrier_eV": {"r²SCAN+rVV10": 0.91, "rev-vdW-DF2": 0.78, "optB88-vdW": 0.8, "HSE06-D3(BJ)": 0.85, "ωB97M-V": 0.97, "spread": "0.19 eV (21%)"}, "top_eV": {"r²SCAN+rVV10": -2.0, "rev-vdW-DF2": -1.5, "optB88-vdW": -1.86, "HSE06-D3(BJ)": -1.93, "ωB97M-V": -2.05, "spread": "0.55 eV (27%)"}, "reaction_energy_with_the_by_product_in_the_gas_eV": {"r²SCAN+rVV10": -1.42, "rev-vdW-DF2": -1.11, "optB88-vdW": -1.35, "HSE06-D3(BJ)": -1.52, "ωB97M-V": -1.5, "spread": "0.41 eV (29%)"}, "the_same_with_the_product_settled_to_a_lower_form_which_the_rates_do_not_use_eV": {"r²SCAN+rVV10": -1.6, "rev-vdW-DF2": -1.27, "optB88-vdW": -1.51, "HSE06-D3(BJ)": -1.71, "ωB97M-V": -1.67, "spread": "0.44 eV (27%)"}, "vibrations": "calculated", "log10_prefactor_per_second_at_250_C": 13.7, "notes_on_the_results": {"doubts": ["A neighbouring proton served, and at the path's end its group hasn't got the reacting group's own in return."]}}, "log10_rate_of_the_fastest_reaction_per_site_per_second": {"r²SCAN+rVV10": [1.8, 4.0, 4.1], "rev-vdW-DF2": [4.1, 4.1, 4.0], "optB88-vdW": [3.6, 4.1, 4.1], "HSE06-D3(BJ)": [3.8, 4.1, 4.1], "ωB97M-V": [1.3, 3.9, 4.1], "spread": [2.8, 0.2, 0.1]}, "other_reactions": [{"equation": "O–H* + HfCp(OMe)₃ → O–Hf(OMe)₃* + CpH", "r²SCAN+rVV10": {"top_eV": -1.66, "reaction_energy_with_the_by_product_in_the_gas_eV": -1.61, "the_same_with_the_product_settled_to_a_lower_form_which_the_rates_do_not_use_eV": -1.75}}, {"equation": "HfCp(OMe)₃ → Hf(C₅H₅)(OMe)₂* + OMe*", "r²SCAN+rVV10": {"top_eV": -1.56, "reaction_energy_eV": -2.4}, "notes_on_the_results": {"doubts": ["At 250 °C its product mostly falls back.", "A path with a saddle 0.42 eV lower was passed over, for its poorer product or its other stages."]}}]}}, "comparison": {"about": "These are calculated steps on ideal slabs, and no forecast of whether or where a film grows, even where the methods agree. A rule that we built on such steps called 22 of 50 published cases of selective deposition rightly (44%), where always saying “no selectivity” gets 25. What follows comes from the same states as the rates above. The precursor's uptake is how often an empty site gains it for at least a second. Where the bound molecule stays that long, every collision is assumed to count, less any that a calculated saddle before that state turns back. Otherwise it's the collisions times the chance of its likeliest reaction that leaves its central atom there. It has a range where a product can fall back or carry that atom off, or where the whole molecule, if it ignored its neighbours, would fill most sites but leaves within a second, as the further step that uses that state up takes a second or no time. Where r²SCAN+rVV10 has a by-product leave within that second, its calculated exit is the further step, and gives no range.", "log10_of_the_precursor's_uptake_on_Cu(111)_over_that_on_HfO₂": {"r²SCAN+rVV10": [-1.2, "-2.5 to -1.4", "-4.4 to -2.4"], "rev-vdW-DF2": [-7.6, -7.7, "-8.5 to -7.0"], "optB88-vdW": ["-5.4 to -4.4", -6.0, "-7.3 to -5.5"], "spread": [6.4, 6.3, 4.6]}, "at_250_C": "By r²SCAN+rVV10, on Cu(111) the precursor is taken up by reacting (HfCp(OMe)₃ → Hf(OMe)₃* + C₅H₅*), at about 10^2 s⁻¹, or at about 10^3 s⁻¹ if the product of another path (HfCp(OMe)₃ → Hf(C₅H₅)(OMe)₂* + OMe*), which can fall back, is used up at once. On HfO₂ the precursor binds by 2.9 eV and stays, and is assumed to be taken up at every collision, which is an upper limit, as any barrier on its way in is left out. Its calculated uptake is at least tenfold faster on HfO₂ by all 3 methods. It's over 1 s⁻¹ on both by r²SCAN+rVV10."}, "run_times": {"about": "Measured hours of all the calculations that this pair draws on, most of which other records share. A card is a GPU.", "programs": ["dft", "dft", "PET-MAD-S 1.6.0", "dft-python", "simple-dftd3 1.7"], "r²SCAN+rVV10": {"core_hours": 1642.56}, "rev-vdW-DF2": {"core_hours": 67.9}, "optB88-vdW": {"core_hours": 63.53}, "HSE06-D3(BJ)": {"core_hours": 65.24, "card_hours": 0.01}, "ωB97M-V": {"core_hours": 237.41, "card_hours": 0.02}, "searches, and other runs": {"core_hours": 341.38, "card_hours": 0.13}}}